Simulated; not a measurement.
{"formula": "ErBi2O4Br", "space_group": "P4/mmm", "property": "shifts of the vibrations at Γ with pressure", "method": {"name": "harmonic modes at Γ, from force constants by perturbation theory in r²SCAN, in cells with 2% less and more volume, with the shape and atoms relaxed", "program": "Our DFT code, with our own scripts for the modes and their slopes", "known_error": "In our tests on 14 insulators without moments, half of 62 measured slopes, all under 10 cm⁻¹ per GPa, were met within 0.4, and nine in ten within 1.1."}, "notes": ["A Grüneisen parameter is −d ln ν/d ln V, and a slope is that times the frequency over the bulk modulus, both at zero pressure and 0 K.", "In our tests, two codes' Grüneisen parameters differed by up to 0.15 for lines above 170 cm⁻¹, and mostly by up to 0.4 for those from 90 to 150, and none under 90 was compared. For a line near 90 cm⁻¹ that pressure softens fast, they were −5.9 and −4.4.", "Polar modes are taken at their transverse frequencies.", "The vibrations are calculated without spin–orbit coupling, which can shift them with such heavy atoms.", "Our tests of these vibrations against measurement had no crystal with a partly filled 4f shell in the core.", "The remaining notes are on the crystal's structure and ground state.", "Er is calculated as trivalent, with its 4f electrons held in the core, so their moment and levels are left out. Its PAW file is pslibrary's, regenerated with an added f projector that was set by agreement with VASP.", "The gap in r²SCAN is typically 20 to 30% too narrow, by our tests.", "With spin–orbit coupling a gap in r²SCAN is usually too narrow, so it needn't be nearer the real one than the gap without.", "The ground state's values with spin–orbit coupling are our DFT code's without it, plus the changes that VASP finds in r²SCAN, since our DFT code can't add it with our PAW files that hold 4f electrons in the core."], "caution": "The crystal's structure or ground state is in some doubt; see the notes after the results.", "structure": {"cell": {"a": 3.858, "c": 9.241}, "sites": [["Er", "1a", 0, 0, 0], ["Bi", "2h", 0.5, 0.5, 0.2666], ["O", "4i", 0, 0.5, 0.1464], ["Br", "1b", 0, 0, 0.5]], "relaxed_in": "r²SCAN", "starting_structure": "a measured one from the Crystallography Open Database"}, "values": {"highest_mode_slope_cm-1_per_GPa": 4.5, "highest_mode_gruneisen_parameter": 0.55, "least_gruneisen_parameter_of_modes_from_50_cm-1": 0.33, "modes": [{"frequency_cm-1": 59, "symmetry": "Eg", "allowed_in": "Raman", "gruneisen_parameter": 1.6, "slope_cm-1_per_GPa": 1.4, "kinetic_energy_and_motion": "Bi 96%"}, {"frequency_cm-1": 71, "symmetry": "Eu", "allowed_in": "infrared", "gruneisen_parameter": 5.5, "slope_cm-1_per_GPa": 5.8, "kinetic_energy_and_motion": "Br 88%"}, {"frequency_cm-1": 79, "symmetry": "A2u", "allowed_in": "infrared", "gruneisen_parameter": 5.0, "slope_cm-1_per_GPa": 5.7, "kinetic_energy_and_motion": "Br 85%"}, {"frequency_cm-1": 105, "symmetry": "Eu", "allowed_in": "infrared", "gruneisen_parameter": 0.9, "slope_cm-1_per_GPa": 1.4, "kinetic_energy_and_motion": "Er 70%, Bi 29%"}, {"frequency_cm-1": 126, "symmetry": "A1g", "allowed_in": "Raman", "gruneisen_parameter": 0.8, "slope_cm-1_per_GPa": 1.4, "kinetic_energy_and_motion": "Bi 96%"}, {"frequency_cm-1": 193, "symmetry": "A2u", "allowed_in": "infrared", "gruneisen_parameter": 0.57, "slope_cm-1_per_GPa": 1.6, "kinetic_energy_and_motion": "Er 64%, Bi 34%"}, {"frequency_cm-1": 269, "symmetry": "Eu", "allowed_in": "infrared", "gruneisen_parameter": 1.39, "slope_cm-1_per_GPa": 5.5, "kinetic_energy_and_motion": "O 90%; stretches Er–O"}, {"frequency_cm-1": 277, "symmetry": "Eg", "allowed_in": "Raman", "gruneisen_parameter": 1.46, "slope_cm-1_per_GPa": 5.9, "kinetic_energy_and_motion": "O 96%; stretches Bi–O and Er–O"}, {"frequency_cm-1": 310, "symmetry": "B2u", "allowed_in": "neither Raman nor infrared", "gruneisen_parameter": 0.87, "slope_cm-1_per_GPa": 4.0, "kinetic_energy_and_motion": "O 100%; stretches Er–O and Bi–O"}, {"frequency_cm-1": 419, "symmetry": "A2u", "allowed_in": "infrared", "gruneisen_parameter": 0.33, "slope_cm-1_per_GPa": 2.0, "kinetic_energy_and_motion": "O 91%; stretches Er–O and Bi–O"}, {"frequency_cm-1": 443, "symmetry": "B1g", "allowed_in": "Raman", "gruneisen_parameter": 0.65, "slope_cm-1_per_GPa": 4.2, "kinetic_energy_and_motion": "O 100%; stretches Er–O and Bi–O"}, {"frequency_cm-1": 469, "symmetry": "Eg", "allowed_in": "Raman", "gruneisen_parameter": 0.8, "slope_cm-1_per_GPa": 5.5, "kinetic_energy_and_motion": "O 100%; stretches Bi–O and Er–O"}, {"frequency_cm-1": 470, "symmetry": "Eu", "allowed_in": "infrared", "gruneisen_parameter": 0.78, "slope_cm-1_per_GPa": 5.4, "kinetic_energy_and_motion": "O 100%; stretches Bi–O"}, {"frequency_cm-1": 553, "symmetry": "A1g", "allowed_in": "Raman", "gruneisen_parameter": 0.55, "slope_cm-1_per_GPa": 4.5, "kinetic_energy_and_motion": "O 96%; stretches Er–O and Bi–O"}], "bulk_modulus_GPa": 68, "percent_change_of_axes_for_1_percent_of_volume": {"a": 0.17, "c": 0.66}}, "ground_state": {"method": "r²SCAN", "program": "our DFT code", "energy_above_hull_meV_per_atom": 0, "magnetic_order_without_4f_moments": "none"}, "notes_on_the_results": {"notes": ["A separate calculation of its harmonic spectrum, by frozen waves, found no imaginary mode at its own wavevectors.", "The remaining notes are on the crystal's structure and ground state.", "The ground state's band edges weren't searched for again with spin–orbit coupling, so its gap with that may be too wide."]}, "run_times": {"this_property": ["Our DFT code, r²SCAN relaxation in a fixed cell, 5 runs (8 atoms, 294 k-points): from 11 s (1 step) to 24 s (4 steps) on 4 vCPUs (AMD EPYC), summing to 91 s.", "Our DFT code, r²SCAN DFPT Γ-point phonons with their ground state, 3 runs (8 atoms, 100 k-points): 23 to 56 s each on 16 vCPUs, summing to 1.7 min.", "Together these used 34 vCPU-minutes."]}}